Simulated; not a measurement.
{"formula": "Ba2InO4", "space_group": "I4/mmm", "property": "optical response and colour of a metal", "method": {"name": "r²SCAN", "program": "dft", "known_error": "In our tests on 21 metals, its reflectance near 633 nm missed the measured one by 4 percentage points in the median, but by 19 to 28 in copper, TiN and AuAl₂, and in an earlier test by 38 in VN."}, "notes": ["The spectrum is that of independent particles, without local fields or spin–orbit coupling. The free electrons' damping isn't calculated, but taken as 0.1 eV. The transitions between bands are smeared by 0.1 eV, and their lifetimes, which would smooth peaks and dips, are left out.", "A reflectance is a flat surface's at normal incidence, and the colour is that of its mirror reflection in daylight. They and ε are means over polarisations. The film is free-standing and has that mean ε, and the sunlight is AM1.5G. The sphere is far smaller than the wavelength, and a value for a range is a mean over photon energy. The dip is the lowest clear local minimum from 390 to 750 nm, and its place is only rough.", "These are the figures of the magnetic order that is given, and can change much with that order. The plasma energy and colour can be far off if the moments are false.", "The lowest plasmon is taken as the first energy at which ε₁ rises through zero with an ε₂ under 2, or under 5 if that zero is sharp. The strongest peak of energy loss can lie far higher.", "The remaining notes are on the crystal's structure and ground state.", "Without a U, r²SCAN can turn an insulating oxide or halide with moments into a metal.", "r²SCAN can give a metal moments that are too large, or that the real one lacks, and can choose the wrong order."], "structure": {"cell": {"a": 4.223, "c": 13.305}, "sites": [["Ba", "4e", 0, 0, 0.3566], ["In", "2a", 0, 0, 0], ["O", "4c", 0, 0.5, 0], ["O", "4e", 0, 0, 0.1625]], "relaxed_in": "r²SCAN", "starting_structure": "a calculated one from the Alexandria database"}, "values": {"unscreened_plasma_energy_of_free_electrons_eV": 1.56, "least_unscreened_plasma_energy_over_polarisations_eV": 0.88, "polarisation_of_plasmon_and_onset": "across c", "lowest_plasmon_eV": 1.65, "interband_onset_eV": null, "width_of_clear_window_above_plasmon_eV": 0.0, "reflectance_percent": {"450 nm": 13, "550 nm": 9, "633 nm": 19, "650 nm": 20}, "permittivity_at_633_nm": {"ε1": -0.66, "ε2": 1.9}, "dip_in_reflectance": {"wavelength_nm": 430, "reflectance_percent": 4}, "interband_ε2": {"0.5 eV": 8.4, "0.75 eV": 8.1, "1 eV": 5.9, "1.25 eV": 6.4, "1.5 eV": 3.9, "2 eV": 1.4, "3 eV": 0.02, "5 eV": 0.56}, "plasmonic_quality_−ε1/ε2_at_633_nm": 0.35, "colour_CIELAB": {"L*": 41, "a*": 15, "b*": 0, "C*": 15}, "sunlight_absorbed_by_an_opaque_piece_percent": 74, "daylight_through_a_10_nm_film_percent": 89, "width_of_hyperbolic_range_eV": 0.04, "absorption_of_a_small_sphere_in_water_um2_per_um3": {"400 to 700 nm": 11, "700 to 1350 nm": 18}, "mean_interband_ε2_from_800_to_2500_nm": 6.4}, "ground_state": {"method": "r²SCAN", "program": "dft", "energy_above_hull_meV_per_atom": 64, "magnetic_order": "ferromagnetic"}, "notes_on_the_results": {"notes": ["The free electrons' plasma energy is 1.56 eV (1.8 across c and 0.9 along c). The plasmon is given for light polarised across c, where the crystal conducts best. With the transitions between bands, the lowest plasmon lies at 1.65 eV, where that polarisation's ε₁ rises through zero and ε₂, with the free electrons' part, is 1.2. By axis, the lowest plasmons are: 1.65 eV across c and 2.75 eV (a zero at 0.46 eV is too damped) along c.", "For light polarised across c, the ε₂ of the transitions between bands is already over 1 at 0.3 eV, the lowest energy that is looked at, so no onset is given. But it falls under 1 higher up. Counting only energies below 5 eV, it stays there longest from 1.72 eV, and that stretch ends at 5.16 eV. It is over 1 at the plasmon, so no clear window, in which it would stay under 1, opens there.", "At 633 nm, by axis, ε is 0.93 + 0.55i across c and −3.9 + 4.5i along c. Depending on the polarisation, it reflects 2% across c and 54% along c, a contrast of 53 points by the unrounded values.", "Between 0.5 and 5 eV, a small sphere of it in water absorbs with its most prominent peak at 1.39 eV, where its cross-section for each volume is 29 μm² per μm³ and ε is −1.7 + 2.5i for the polarisation that absorbs most. The sphere's plasmon needs ε₁ near −3.5 and a small ε₂.", "From 0.46 eV to 1.64 eV, ε₁ is negative for one polarisation and positive for another, and that is the widest of several such stretches. But to count as hyperbolic it has to be larger in size than ε₂ in both, and no such range is 0.05 eV wide. Within that stretch it comes nearest at 0.64 eV, where ε is −4.6 + 8.6i across c and 5.4 + 10i along c."]}, "run_times": {"this_property": ["r²SCAN single point with independent-particle optics (7 atoms, 784 k-points, 46 empty bands, spin-polarised): 28 min on 4 vCPUs (AMD EPYC)."]}}